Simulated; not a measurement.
{"formula": "LaV0.5Rh0.5O3", "space_group": "P2_1/c", "property": "random alloy", "of": {"alloy": "LaV1-xRhxO3", "x": 0.5}, "method": {"name": "r²SCAN+U (U = 1 eV on V) on a special quasirandom cell of 80 atoms, at 0 K and without the entropy of mixing; the gap is HSE06's without spin–orbit coupling, from that cell's highest filled level to its lowest empty one", "program": "The DFT code, and icet 4.0 for the arrangement", "known_error": "In our tests on seven magnetic oxides of Ti or V, HSE06's gap was 0.9 to 2.2 eV wider than the measured one."}, "notes": ["The gap is that of one small arrangement, whose outermost levels may lie on a few atoms, so it can differ in a larger cell.", "r²SCAN+U can choose the wrong magnetic order for an end member, or give one to a crystal that really has none.", "The distances are means over each shared site's 6 nearest atoms.", "V is spread evenly over 2 kinds of site, though real atoms may prefer one.", "The formation energy is relative to double hcp La, fcc Rh, V's fitted energy and O₂'s fitted energy."], "values": {"band_gap_eV": 2.12, "mixing_energy_meV_per_atom": 0.9, "interaction_parameter_eV_per_shared_site": 0.018, "formation_energy_eV_per_atom": -2.871, "net_spin_moment_μB_per_atom": 0.0, "mean_sizes_of_spin_moments_in_atomic_spheres_μB": {"V": 1.47}, "density_g_per_cm3": 7.1, "volume_Å3_per_atom": 12.35, "volume_above_vegards_law_percent": 0.1, "mean_nearest_neighbour_distances_Å": {"V–O": 2.01, "Rh–O": 2.06}}, "structure": {"cell": {"a": 5.546, "b": 5.628, "c": 9.664, "beta": 125.03}, "sites": [["La", "4e", 0.2409, 0.0441, 0.7501], [{"V": 0.5, "Rh": 0.5}, "2a", 0, 0, 0], [{"V": 0.5, "Rh": 0.5}, "2d", 0.5, 0, 0.5], ["O", "4e", 0.1651, 0.2088, 0.4573], ["O", "4e", 0.242, 0.707, 0.4529], ["O", "4e", 0.3365, 0.0211, 0.2527]], "relaxed_in": "r²SCAN+U", "starting_structure": "one between the relaxed LaVO3 and LaRhO3, both begun in the structure of LaVO3, which is a measured one from the Crystallography Open Database"}, "ground_state": {"method": "r²SCAN+U", "program": "dft", "energy_above_hull_meV_per_atom": 99}, "notes_on_the_results": {"notes": ["Among measured and predicted phases the hull is of LaVO4 (I4_1/amd), La2O3 (P-3m1), LaRhO3 (Pnma) and Rh, and lies 98 meV per atom below the end members in this structure, from which the mixing energy is taken.", "The cell's spins were started in the antiferromagnetic order that was found for LaVO3, with its ions' orbitals filled as in the end members. No other start was tried, so a lower state may exist, and a real alloy's spins may be disordered. The mixing energy is taken from each end member's own lowest state, which for LaRhO3 has no moments.", "The structure is the supercell's average, in LaVO3's symmetry, and the atoms lie up to 0.11 Å from its sites. A learned potential took the relaxation's first steps, and DFT finished it.", "The LaVO₄ on the hull lies 10 meV per atom below a measured form, which is in space group P2_1/c (COD 2300278)."]}, "run_times": {"this_property": ["r²SCAN+U single point, 10 runs (20 atoms): from 9 s (36 k-points, light settings) to 75 s (36 k-points, spin-polarised) on 4 vCPUs, summing to 5.2 min.", "r²SCAN+U single point, 18 runs (spin-polarised): from 11 s (20 atoms, 36 k-points, light settings) to 11 min (80 atoms, 48 k-points) on 16 vCPUs, summing to 17 min.", "r²SCAN+U search for the lowest filling of the orbitals, 3 runs (20 atoms, spin-polarised, light settings): from 95 s (12 k-points) to 5.2 min (18 k-points) on 4 vCPUs, summing to 8.9 min.", "r²SCAN+U relaxation, 4 runs (20 atoms, 36 k-points, spin-polarised): from 51 s (5 steps) to 4.1 min (14 steps) on 4 vCPUs (Intel Xeon), summing to 7.8 min.", "r²SCAN+U relaxation, 2 runs (20 atoms, 150 k-points, spin-polarised, 2 steps): 4 to 8 s each on one H100 GPU.", "r²SCAN+U relaxation (80 atoms, 3×3×3 k-mesh, spin-polarised, 6 steps): 15 min on 16 vCPUs (AMD EPYC).", "r²SCAN+U single point with band energies, 3 runs (spin-polarised): from 49 s (20 atoms, 150 k-points, bands at 144 k-points) to 23 min (80 atoms, 48 k-points, bands at 120 k-points) on 16 vCPUs, summing to 42 min.", "r²SCAN+U single point with band energies, 2 runs (20 atoms, 150 k-points, spin-polarised): 47 s (bands at 30 k-points) and 94 s (bands at 52 k-points) on 4 vCPUs.", "The learned potential PET-MAD, first guess at the structure, which DFT may not use (20 atoms): 13 s on 4 vCPUs (AMD EPYC).", "r²SCAN single point, 2 runs (20 atoms, 36 k-points, spin-polarised): 21 s each on 4 vCPUs (AMD EPYC).", "r²SCAN single point, 2 runs (20 atoms, 192 k-points): 12 s each on 16 vCPUs (AMD EPYC).", "r²SCAN relaxation, 4 runs (20 atoms): from 10 s (36 k-points, 6 steps) to 16 s (150 k-points, 2 steps) on 16 vCPUs (AMD EPYC), summing to 53 s.", "r²SCAN single point with band energies, 2 runs (20 atoms, 150 k-points): 12 s (bands at 11 k-points) and 23 s (bands at 164 k-points) on 16 vCPUs (AMD EPYC).", "The learned potential PET-OMat, relaxations of the shaken end members, with the choice of their supercell (80 atoms): 30 s on 4 vCPUs (Intel Xeon).", "icet and the learned potential PET-OMat, search for a special quasirandom structure, and its relaxation to start DFT from (80 atoms): 34 s on 4 vCPUs (Intel Xeon).", "r²SCAN+U relaxation, unconverged, 3 runs (80 atoms, 3×3×3 k-mesh, spin-polarised): from 20 min (7 steps) to 26 min (6 steps) on 16 vCPUs (AMD EPYC), summing to 70 min.", "HSE06 single point with band energies (80 atoms, 8 k-points, bands at 3 k-points, spin-polarised): 13 min on 32 vCPUs (AMD EPYC).", "Together these used 48 vCPU-hours and 13 s of an H100.", "Its runs, timed or not, include those on its pure end members."]}}